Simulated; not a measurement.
{"formula": "LiMn3S4F2", "space_group": "P-3m1", "property": "electric field gradients and quadrupole couplings", "method": {"name": "r²SCAN+rVV10", "program": "dft", "known_error": "In our tests on 74 crystals, none a known magnet or with a U, 83 quadrupole couplings lay typically 10% from the measured ones, but small ones can be far off, and in four salts with nearly degenerate d orbitals Fe's Mössbauer splittings were mostly 1.6 to 3 times too large."}, "notes": ["The gradients are for atoms at rest. Vzz is the tensor's principal value of largest size. A coupling is the size of eQVzz/h, for the isotope's tabulated quadrupole moment Q (Stone, IAEA, INDC(NDS)-0833, 2021). A site's number counts its element's sites in the structure's order.", "The gradients are those of the magnetic state, whose order, uneven filling of the orbitals or slight distortion can give a site a gradient or an asymmetry that the structure's symmetry forbids. Where it makes a site's atoms differ, the largest is given. An NQR line leaves out the hyperfine field of that order, which would split it.", "The remaining notes are on the crystal's structure and ground state.", "Without a U, r²SCAN+rVV10 can turn an insulating sulfide or selenide with moments into a metal, as r²SCAN did GaV₄S₈ in our tests, though most such metals had no gap in HSE06 either.", "r²SCAN+rVV10 can give a metal moments that are too large, or that the real one lacks, and can choose the wrong order."], "caution": "Some of these results are doubtful; see the notes after them.", "structure": {"cell": {"a": 3.396, "c": 15.837}, "sites": [["Li", "1a", 0, 0, 0], ["Mn", "1b", 0, 0, 0.5], ["Mn", "2c", 0, 0, 0.197], ["S", "2d", "1/3", "2/3", 0.1055], ["S", "2d", "1/3", "2/3", 0.4185], ["F", "2d", "1/3", "2/3", 0.7438]], "relaxed_in": "r²SCAN+rVV10", "starting_structure": "a calculated one, made by putting other elements into a structure from the Materials Project or the Crystallography Open Database and relaxing it with the learned potential PET-OMat"}, "values": {"sites": {"Li": {"Vzz_1e21_V_per_m2": -0.02}, "Mn1": {"Vzz_1e21_V_per_m2": 0.38, "asymmetry": 0.0, "Vzz_axis": "along c", "isotope": "55Mn", "quadrupole_coupling_size_MHz": 3.0, "highest_NQR_line_MHz": 0.901}, "Mn2": {"Vzz_1e21_V_per_m2": 1.96, "asymmetry": 0.0, "Vzz_axis": "along c", "isotope": "55Mn", "quadrupole_coupling_size_MHz": 15.6, "highest_NQR_line_MHz": 4.69}, "S1": {"Vzz_1e21_V_per_m2": -4.71, "asymmetry": 0.0, "isotope": "33S", "quadrupole_coupling_size_MHz": 7.91, "highest_NQR_line_MHz": 3.95}, "S2": {"Vzz_1e21_V_per_m2": -2.55, "asymmetry": 0.0, "isotope": "33S", "quadrupole_coupling_size_MHz": 4.28, "highest_NQR_line_MHz": 2.14}, "F": {"Vzz_1e21_V_per_m2": -5.24, "asymmetry": 0.0}}}, "ground_state": {"method": "r²SCAN+rVV10", "program": "dft", "energy_above_hull_meV_per_atom": 176, "magnetic_order": "ferromagnetic", "kind_of_order_is_decided_in_this_method": false}, "notes_on_the_results": {"notes": ["By Löwdin's projections, Mn1's d orbitals hold 5.38 electrons, and dxy + dx²−y² − (dxz + dyz)/2 − dz² is +0.02, with z along the axis of Vzz; Mn2's d orbitals hold 5.26 electrons, and dxy + dx²−y² − (dxz + dyz)/2 − dz² is 0.00, with z along the axis of Vzz. These counts move charge from anions to cations, so they compare only between sites with like neighbours, and to about 0.03 electron. A positive imbalance makes Vzz more positive, but uneven p orbitals, which aren't counted, often outweigh it.", "At Li, S1, S2 and F, a coarser mesh of k-points may change the gradient by up to a quarter, or by 0.04 × 10²¹ V/m² where it is small.", "At Li the asymmetry comes out as 0.00, and 7Li's coupling and highest NQR line as 0.018 and 0.009 MHz. Only Vzz is given as a value, and it shows only that the gradient is near zero, since in a metal so small a one may be mostly the k-mesh's noise.", "The remaining notes are on the crystal's structure and ground state.", "The crystal's relaxation moved far from the starting structure.", "The magnetic order is undecided, since the lowest states are too close to rank with confidence.", "The Mn ions lie on a symmetry axis and, by a rough count from the net moment, may have their d level partly filled, and no run started from a Jahn–Teller distortion that alternates from ion to ion. So r²SCAN+rVV10 could have missed a gap that needs such a distortion, or an order of the orbitals or charges."]}, "run_times": {"this_property": ["r²SCAN+rVV10 single point with electric field gradients, 2 runs (10 atoms, spin-polarised): 68 s (3,042 k-points) and 97 s (1,444 k-points) on 16 vCPUs.", "r²SCAN+rVV10 single point (10 atoms, 900 k-points, spin-polarised): 22 s on 16 vCPUs (AMD EPYC).", "Together these used 50 vCPU-minutes."]}}